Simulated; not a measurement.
{"formula": "HgBeSe2", "space_group": "I-42d", "property": "point defect", "of": {"defect": "Se vacancy"}, "method": {"name": "HSE06 supercell at one k-point, with the atoms held where r²SCAN left them after a search in PBEsol, and corrected for its size", "program": "VASP 6.6.1, with our DFT code for the band gap and the permittivities, and pydefect 0.10.1 for the correction", "known_error": "Seven anion vacancies' levels were 0.5 eV from measured ones on average."}, "notes": ["Charges from +2 to −2 were calculated, in a supercell of 48 atoms whose images lie 10.6 Å apart. There, at one mean-value k-point, away from Γ, VASP relaxed 14 defect structures with PBEsol, and then, with r²SCAN, the best at each charge that the defect held. A relaxation stops, often at its first step in the second functional, once it is predicted to gain under 4 meV more in the first or 8 meV in the second, and that gain is counted. One that runs out of steps may have up to 50 meV left. The size correction (after Kumagai and Oba) uses a static permittivity of 14.3 to 17.9 by axis.", "The remaining notes are on the crystal's structure and ground state.", "The gap in r²SCAN is typically 20 to 30% too narrow, by our tests."], "structure": {"cell": {"a": 5.743, "c": 10.849}, "sites": [["Hg", "4a", 0, 0, 0], ["Be", "4b", 0, 0, 0.5], ["Se", "8d", 0.3128, 0.25, 0.125]], "relaxed_in": "r²SCAN", "starting_structure": "a calculated one from the Alexandria database"}, "values": {"host_band_gap_eV": 1.86, "stable_charges": [2, 0], "transition_levels": [{"charges": "+2/0", "above_valence_band_eV": 0.92, "below_conduction_band_eV": 0.94}]}, "ground_state": {"method": "r²SCAN", "program": "our DFT code", "energy_above_hull_meV_per_atom": 30, "magnetic_order": "none"}, "notes_on_the_results": {"notes": ["VASP then ran HSE06 on six of the defect's structures and on the perfect cell, with the atoms held. Those are the states that were stable in r²SCAN or might become so, and the hybrid hasn't tested any other charge. The valence-band top is the perfect cell's highest level, moved by r²SCAN's step from its k-point to the true top, and the gap of 1.9 eV is HSE06's by our DFT code. These values leave out spin–orbit coupling, which narrows the ground state's gap by 0.08 eV.", "As the Fermi level rises through the gap, the defect's charge goes from +2 to 0. (+2/0) lies 0.92 eV above the valence-band top and 0.94 eV below the conduction-band bottom. It takes more than one electron at once (negative U), and there the charge +1 lies 0.56 eV higher. No negative state was found to be stable in the gap (though the crossing (0/−2) lies only 0.09 eV inside the conduction band).", "Counting from the valence-band top, the study from r²SCAN's energies, in the same gap, has (+2/0) at 0.72 eV; (0/−2) at 1.78 eV.", "At a charge of +2, its 2 nearest Be (at first 2.25 Å away) move about 0.6 Å outwards, and its 2 nearest Hg (at first 2.67 Å away) move about 0.5 Å outwards. At a charge of 0, its 2 nearest Be (at first 2.25 Å away) move about 0.55 Å outwards, and its 2 nearest Hg (at first 2.67 Å away) move about 0.8 Å inwards."]}, "run_times": {"this_property": ["Our DFT code, r²SCAN single point (8 atoms, 75 k-points): 6 s on 4 vCPUs (AMD EPYC).", "Our DFT code, HSE06 single point with band energies (8 atoms, 75 k-points, bands at 1 k-point): 32 s on 16 vCPUs (AMD EPYC).", "Our DFT code, r²SCAN single point with band energies (8 atoms, 5×5×5 k-mesh, bands at 4 k-points): 8 s on 4 vCPUs (AMD EPYC).", "Our DFT code, r²SCAN DFPT Γ-point phonons, permittivity and Born charges with their ground state (8 atoms, 147 k-points, further k-points of its own for the field's response): 46 s on 16 vCPUs (AMD EPYC).", "pydefect, finite-size charge corrections, 22 runs: 2 to 3 s each on 4 vCPUs (AMD EPYC), summing to 48 s.", "Its runs, timed or not, include those on the perfect crystal, and the semilocal search for the defect's structures."]}}